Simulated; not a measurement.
{"formula": "VNi6Ge", "space_group": "P4/mmm", "property": "optical response and colour of a metal", "method": {"name": "r²SCAN", "program": "dft", "known_error": "In our tests on 21 metals, its reflectance near 633 nm missed the measured one by 4 percentage points in the median, but by 19 to 28 in copper, TiN and AuAl₂, and in an earlier test by 38 in VN."}, "notes": ["The spectrum is that of independent particles, without local fields or spin–orbit coupling. The free electrons' damping isn't calculated, but taken as 0.1 eV. The transitions between bands are smeared by 0.1 eV, and their lifetimes, which would smooth peaks and dips, are left out.", "A reflectance is a flat surface's at normal incidence, and the colour is that of its mirror reflection in daylight. They and ε are means over polarisations. The film is free-standing and has that mean ε, and the sunlight is AM1.5G. The sphere is far smaller than the wavelength, and a value for a range is a mean over photon energy.", "These are the figures of the magnetic order that is given, and can change much with that order. The plasma energy and colour can be far off if the moments are false.", "The lowest plasmon is taken as the first energy at which ε₁ rises through zero with an ε₂ under 2, or under 5 if that zero is sharp. The strongest peak of energy loss can lie far higher. Over 8 eV ε₁ often grazes zero, so the plasmon can be many eV wide, and another zero could have counted. Its energy hasn't been tested against measurement."], "caution": "The crystal's structure or ground state is in some doubt; see the notes after the results.", "structure": {"cell": {"a": 3.525, "c": 7.048}, "sites": [["V", "1a", 0, 0, 0], ["Ni", "1c", 0.5, 0.5, 0], ["Ni", "1d", 0.5, 0.5, 0.5], ["Ni", "4i", 0, 0.5, 0.2446], ["Ge", "1b", 0, 0, 0.5]], "relaxed_in": "r²SCAN", "starting_structure": "a calculated one, made by putting other elements into a structure from the Materials Project or the Crystallography Open Database and relaxing it with the learned potential PET-OMat"}, "values": {"unscreened_plasma_energy_of_free_electrons_eV": 2.52, "least_unscreened_plasma_energy_over_polarisations_eV": 2.36, "polarisation_of_plasmon_and_onset": "none, as they are those of the mean ε", "lowest_plasmon_eV": 16.42, "interband_onset_eV": null, "reflectance_percent": {"450 nm": 63, "550 nm": 68, "633 nm": 68, "650 nm": 68}, "permittivity_at_633_nm": {"ε1": -11, "ε2": 36}, "interband_ε2": {"0.5 eV": 47, "0.75 eV": 68, "1 eV": 61, "1.25 eV": 65, "1.5 eV": 57, "2 eV": 34, "3 eV": 15, "5 eV": 7.3}, "plasmonic_quality_−ε1/ε2_at_633_nm": 0.3, "colour_CIELAB": {"L*": 86, "a*": -1, "b*": 4, "C*": 4}, "sunlight_absorbed_by_an_opaque_piece_percent": 33, "daylight_through_a_10_nm_film_percent": 14, "width_of_hyperbolic_range_eV": 0.0, "absorption_of_a_small_sphere_in_water_um2_per_um3": {"400 to 700 nm": 11, "700 to 1350 nm": 2.4}, "mean_interband_ε2_from_800_to_2500_nm": 62}, "ground_state": {"method": "r²SCAN", "program": "dft", "energy_above_hull_meV_per_atom": 12, "magnetic_order": "ferromagnetic", "kind_of_order_is_decided_in_this_method": false}, "notes_on_the_results": {"notes": ["The free electrons' plasma energy is 2.52 eV (2.6 across c and 2.4 along c). The mean ε₁ first rises through zero at 0.28 eV, but with an ε₂ of 69 that is too damped to count as a plasmon. The lowest zero that is sharp, or has little loss, is the plasmon at 16.42 eV.", "Up to 8 eV, the mean ε₂ of the transitions between bands has local peaks of 72 at 0.8 eV and 7.7 at 6.4 eV. It is already over 1 at 0.3 eV, the lowest energy that is looked at, so no onset is given. A clear window, in which it stays under 1 just above the plasmon, is looked for only where the plasmon lies under 5 eV.", "At 633 nm, depending on the polarisation, it reflects 70% across c and 64% along c, a contrast of 6 points.", "The absorption of a small sphere of it in water has no strong, clear peak between 0.5 and 5 eV, but rises to 73 μm² per μm³ by 5 eV. The sphere's plasmon needs ε₁ near −3.5 and a small ε₂.", "From 5.90 eV to 6.33 eV, ε₁ is negative for one polarisation and positive for another, and that is the widest of several such stretches. But to count as hyperbolic it has to be larger in size than ε₂ in both, and no such range is 0.05 eV wide. Within that stretch it comes nearest at 6.14 eV, where ε is 0.76 + 6.6i across c and −0.68 + 5.5i along c.", "The remaining notes are on the crystal's structure and ground state.", "The magnetic order is undecided, since the lowest states are too close to rank with confidence. DFT often gives a metal weak moments that the real one lacks, so this one's may not be real."]}, "run_times": {"this_property": ["r²SCAN single point with independent-particle optics (8 atoms, 980 k-points, 245-point k-mesh for the optics, 134 bands, k·p interpolation between the k-points, spin-polarised): 2.5 min on 4 vCPUs (AMD EPYC)."]}}